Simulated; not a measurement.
{"formula": "Ti4Ni3Pd", "space_group": "R-3m", "property": "plasma frequency and Fermi velocity", "method": {"name": "r²SCAN", "program": "The DFT code and BoltzTraP2 26.3.1", "known_error": "In our tests on 28 metals, its plasma frequencies missed the measured ones by 13% in the median and were mostly too high, most of all in the magnets Fe and FeSn, at 1.7 and 2.6 times the measured."}, "notes": ["BoltzTraP2 interpolated the bands from 1248 irreducible k-points. The sums over the Fermi surface are at 300 K, without spin–orbit coupling. The plasma frequency is Drude's, unscreened. All electrons are taken to have one mean free path λ, which isn't calculated. Correlations that make electrons heavier are left out.", "These are the figures of the magnetic order that is given, and can change much with that order.", "The remaining notes are on the crystal's structure and ground state.", "r²SCAN can give a metal moments that are too large, or that the real one lacks, and can choose the wrong order."], "caution": "The crystal's structure or ground state is in some doubt; see the notes after the results.", "values": {"plasma_frequency_eV": 3.42, "rms_fermi_velocity_1e5_m_per_s": 2.42, "resistivity_times_mean_free_path_1e-16_ohm_m2": 11.7, "lowest_plasma_frequency_eV": 3.41, "highest_plasma_frequency_eV": 3.44, "resistivity_times_mean_free_path_along_best_axis_1e-16_ohm_m2": 11.6, "resistivity_times_mean_free_path_along_worst_axis_1e-16_ohm_m2": 12.1, "spin_polarisation_of_current_percent": -18}, "structure": {"cell": {"a": 4.301, "c": 20.963}, "sites": [["Ti", "6c", 0, 0, 0.1173], ["Ti", "6c", 0, 0, 0.3675], ["Ni", "3a", 0, 0, 0], ["Ni", "6c", 0, 0, 0.2389], ["Pd", "3b", 0, 0, 0.5]], "relaxed_in": "r²SCAN", "starting_structure": "a calculated one from the Alexandria database"}, "ground_state": {"method": "r²SCAN", "program": "dft", "energy_above_hull_meV_per_atom": 82, "magnetic_order": "ferromagnetic", "kind_of_order_is_decided_in_this_method": false}, "notes_on_the_results": {"notes": ["The plasma frequency is 3.41 eV in the ab plane and 3.44 along c, with a root mean square of 3.42.", "The resistivity times λ is 11.6 × 10⁻¹⁶ Ω m² in the ab plane and 12.1 along c, with a harmonic mean of 11.7.", "The mean plasma frequency is 2.19 eV for the majority spin and 2.63 eV for the minority spin, which add in squares. In these sums the two spins have 0.71 and 0.36 states per eV and atom, with root-mean-square velocities of 1.90 and 3.22 × 10⁵ m/s. With one relaxation time, the current's spin polarisation is 18%, in favour of the minority spin.", "The remaining notes are on the crystal's structure and ground state.", "The magnetic order is undecided, since the lowest states are too close to rank with confidence."]}, "run_times": {"this_property": ["r²SCAN single point with band energies, 8 runs (8 atoms, 864 k-points, spin-polarised): from 17 s (bands at 98 k-points) to 29 s (bands at 320 k-points) on 16 vCPUs (AMD EPYC), summing to 3.1 min.", "BoltzTraP2, band interpolation and Boltzmann transport, 4 runs (8 atoms, 14 bands): from 6 s (98 irreducible k-points) to 24 s (1,248 irreducible k-points) on 4 vCPUs (Intel Xeon), summing to 46 s.", "Together these used 53 vCPU-minutes."]}}